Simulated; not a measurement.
{"formula": "Y2ZrS5", "space_group": "Pnma", "property": "dielectric response", "method": {"name": "r²SCAN perturbation theory, at 0 K", "program": "dft"}, "notes": ["The indices and the reflectance, at normal incidence, hold well below the gap and above the vibrations, and the polarisability is by Clausius and Mossotti's relation. A single permittivity is a mean over directions, and the single index and the reflectance follow from the mean electronic permittivity. The principal indices are listed lowest first, and the birefringence is their spread.", "Tensors have x along a and y in the plane of a and b, and a Born tensor is that of the atom at its site's listed position, with a row for each direction of the field. An element's sites are numbered in the structure's order.", "The listed frequencies are harmonic, at Γ and transverse, with each degenerate set given once. Stability away from Γ wasn't calculated.", "The remaining notes are on the crystal's structure and ground state.", "The gap in r²SCAN is typically 20 to 30% too narrow, by our tests."], "caution": "Some of these results are doubtful; see the notes after them.", "structure": {"cell": {"a": 11.599, "b": 7.752, "c": 7.267}, "sites": [["Y", "8d", 0.1791, 0.0026, 0.0201], ["Zr", "4c", 0.494, 0.25, 0.0774], ["S", "4c", 0.208, 0.25, 0.3084], ["S", "4c", 0.3186, 0.25, 0.8305], ["S", "4c", 0.497, 0.25, 0.4487], ["S", "8d", 0.0949, 0.0366, 0.6597]], "relaxed_in": "r²SCAN", "starting_structure": "a calculated one from the Materials Project"}, "values": {"static_permittivity": 18.3, "electronic_permittivity": 8.19, "ionic_permittivity": 10.1, "refractive_index": 2.86, "principal_refractive_indices": [2.834, 2.847, 2.903], "birefringence": 0.069, "reflectance_below_the_gap": 0.232, "electronic_polarisability_Å3_per_formula_unit": 27.5, "static_permittivity_tensor": [[18.5, 0, 0], [0, 19.4, 0], [0, 0, 16.9]], "electronic_permittivity_tensor": [[8.11, 0, 0], [0, 8.43, 0], [0, 0, 8.03]], "born_charges_e": [{"site": "Y", "mean": 3.9, "tensor": [[3.95, -0.2, 0.17], [0.13, 3.85, 0.26], [0.04, 0.31, 3.89]]}, {"site": "Zr", "mean": 4.71, "tensor": [[4.59, 0, 0.19], [0, 5.66, 0], [0.47, 0, 3.88]]}, {"site": "S1", "mean": -2.53, "tensor": [[-2.6, 0, -0.19], [0, -2.65, 0], [0.22, 0, -2.33]]}, {"site": "S2", "mean": -2.56, "tensor": [[-2.27, 0, -0.19], [0, -2.62, 0], [-0.19, 0, -2.79]]}, {"site": "S3", "mean": -2.49, "tensor": [[-2.8, 0, -0.02], [0, -2.51, 0], [0.09, 0, -2.15]]}, {"site": "S4", "mean": -2.46, "tensor": [[-2.41, 0, -0.46], [-0.14, -2.78, 0.42], [-0.34, 0.28, -2.19]]}], "infrared_active_frequencies_cm-1": [98, 99, 101, 113, 138, 144, 144, 155, 158, 168, 177, 189, 199, 210, 211, 212, 214, 217, 224, 229, 233, 246, 252, 260, 262, 265, 285, 290, 300, 308, 316, 333, 352, 355, 361], "permittivity_that_each_adds": [0.01, 0.2, 0.14, 0.01, 0.16, 0.05, 0.29, 0.4, 0.33, 0.17, 0.18, 0.17, 0.63, 0.26, 0.1, 1.06, 1.56, 2.06, 0.15, 0.0, 0.4, 0.09, 0.0, 0.82, 0.03, 0.01, 0.01, 0.11, 0.01, 0.14, 0.45, 0.01, 0.07, 0.01, 0.0], "other_optical_frequencies_cm-1": [75, 82, 83, 89, 90, 94, 103, 105, 113, 119, 122, 123, 128, 134, 135, 136, 145, 153, 163, 164, 164, 171, 174, 184, 187, 193, 199, 201, 201, 209, 210, 213, 213, 221, 227, 233, 236, 241, 246, 256, 260, 262, 267, 271, 273, 282, 300, 303, 315, 316, 316, 317, 320, 329, 335, 339, 345, 352], "highest_polar_longitudinal_frequency_cm-1": 368}, "ground_state": {"method": "r²SCAN", "program": "dft", "energy_above_hull_meV_per_atom": 0, "magnetic_order": "none"}, "notes_on_the_results": {"notes": ["The k-mesh may be coarse for the vibrations. It wasn't refined further, since a small error in their forces would change the static permittivity by under 4%.", "Of the 10.1 that the ions add to the mean permittivity, 2.06 comes from the vibration at 217 cm⁻¹ (kinetic energy 77% S and 14% Y), 1.56 from that at 214 cm⁻¹ (84% S) and 1.06 from that at 212 cm⁻¹ (88% S and 11% Y). The lowest vibration that adds 0.1 or more is at 99 cm⁻¹ (63% Y and 28% Zr), and adds 0.20. The polar vibrations' mean frequency, weighted by what each adds and taken over inverse squares, is 195 cm⁻¹.", "The lowest optical vibration's kinetic energy is 72% Y and 23% S, and the highest one's 98% S.", "The structure's symmetry forbids piezoelectricity."], "on_the_method": {"known_error": "In our tests against measurements, in r²SCAN, electronic permittivities over 5, in transition metals' compounds, were typically 16% too high (12 crystals), and static ones under 20 in those compounds were 13% off (10, mostly measured at room temperature)."}}, "run_times": {"this_property": ["r²SCAN DFPT Γ-point phonons, permittivity and Born charges with their ground state (32 atoms, 24 k-points, further k-points of its own for the field's response): 4.5 min on 16 vCPUs (AMD EPYC)."]}}